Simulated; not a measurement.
{"formula": "Cu2MoS4", "space_group": "P-42m", "property": "point defect", "of": {"defect": "F on S's site"}, "method": {"name": "HSE06 supercell at one k-point, with the atoms held where r²SCAN+rVV10 left them after a search in PBEsol, and corrected for its size", "program": "VASP 6.6.1, with our DFT code for the band gap and the permittivities, and pydefect 0.10.1 for the correction"}, "notes": ["Charges from +1 to −1 were calculated, in a supercell of 56 atoms whose images lie 10.7 Å apart. There, at one mean-value k-point, away from Γ, VASP relaxed eleven defect structures with PBEsol, and then, with r²SCAN+rVV10, the best at each charge that the defect held. A relaxation stops, often at its first step in the second functional, once it is predicted to gain under 4 meV more in the first or 8 meV in the second, and that gain is counted. One that runs out of steps may have up to 50 meV left. The size correction (after Kumagai and Oba) uses a static permittivity of 5.0 to 7.7 by axis.", "Only the nearest neighbours are listed, so longer bonds may be left out.", "The remaining notes are on the crystal's structure and ground state.", "r²SCAN+rVV10 puts Cu's and Ag's filled d levels too high, so such a compound's gap is typically 0.6 to 1.1 eV too narrow, and can close."], "values": {"host_band_gap_eV": 1.83, "stable_charges": [1, 0], "transition_levels": [{"charges": "+1/0", "above_valence_band_eV": 0.8, "below_conduction_band_eV": 1.03}]}, "structure": {"cell": {"a": 5.36, "c": 5.166}, "sites": [["Cu", "2e", 0.5, 0, 0], ["Mo", "1a", 0, 0, 0], ["S", "4n", 0.2404, 0.2404, 0.2494]], "relaxed_in": "r²SCAN+rVV10", "starting_structure": "a calculated one from the Alexandria database"}, "ground_state": {"method": "r²SCAN+rVV10", "program": "our DFT code", "energy_above_hull_meV_per_atom": 75, "magnetic_order": "none"}, "notes_on_the_results": {"notes": ["VASP then ran HSE06 on three of the defect's structures and on the perfect cell, with the atoms held. Those are the states that were stable in r²SCAN or might become so, and the hybrid hasn't tested any other charge. The valence-band top is the perfect cell's highest level, moved by r²SCAN's step from its k-point to the true top, and the gap of 1.8 eV is HSE06's by our DFT code.", "As the Fermi level rises through the gap, the defect's charge goes from +1 to 0. (+1/0) lies 0.80 eV above the valence-band top and 1.03 eV below the conduction-band bottom. No negative state was found to be stable in the gap (though the crossing (0/−1) lies only 0.42 eV inside the conduction band).", "Counting from the valence-band top, the study from r²SCAN+rVV10's energies, in the same gap, has (+1/0) at 0.98 eV.", "At a charge of +1, it has 1 Mo at 1.88 Å, where S had 1 Mo at 2.23 Å and 2 Cu at 2.29 Å (of which 2 Cu are now 2.71 to 2.74 Å away). At a charge of 0, with one unpaired electron and 80% of the atoms' spin on one Mo, it has 1 Mo at 1.90 Å, where S had 1 Mo at 2.23 Å and 2 Cu at 2.29 Å (of which 2 Cu are now 2.66 to 2.91 Å away), and lies 0.3 Å off the site.", "The remaining notes are on the crystal's structure and ground state.", "Another structure of this formula, one built by analogy with a form of Cu₂WS₄, in space group I-42m, lies 7 meV per atom below the crystal."], "on_the_method": {"known_error": "Twenty donors' levels were 0.13 eV from measured ones on average, but the eight deeper than 0.1 eV were 0.3 off and the worst 1.2."}}, "run_times": {"this_property": ["Our DFT code, r²SCAN single point, 2 runs (7 atoms): 6 s (54 k-points) and 12 s (250 k-points) on 4 vCPUs (AMD EPYC).", "Our DFT code, r²SCAN single point with band energies, 2 runs (7 atoms, 54 k-points): 8 s (bands at 62 k-points) and 10 s (bands at 24 k-points) on 4 vCPUs (AMD EPYC).", "Our DFT code, HSE06 single point with band energies (7 atoms, 108 k-points, bands at 7 k-points): 61 s on 16 vCPUs (AMD EPYC).", "Our DFT code, r²SCAN single point with band energies (7 atoms, 128 k-points, bands at 4 k-points): 7 s on 4 vCPUs (Intel Xeon).", "Our DFT code, r²SCAN DFPT Γ-point phonons, permittivity and Born charges with their ground state (7 atoms, 96 k-points, further k-points of its own for the field's response): 15 s on 16 vCPUs (AMD EPYC).", "pydefect, finite-size charge corrections, 12 runs: 2 to 3 s each on 4 vCPUs (AMD EPYC), summing to 25 s.", "Its runs, timed or not, include those on the perfect crystal, and the semilocal search for the defect's structures."]}}